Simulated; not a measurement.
{"formula": "Lu2PdO4", "space_group": "Cmce", "property": "refractive index and optical absorption", "method": {"name": "r²SCAN by independent particles, moved to HSE06's gap, without excitons, local fields, phonons or spin–orbit coupling", "program": "dft", "known_error": "In our tests on 54 crystals with direct gaps over 1.2 eV, it missed the refractive index measured below the gap by 3% on average, while Abbe numbers were about a quarter too high, and absorption near the edge was often only half the measured."}, "notes": ["r²SCAN puts lutetium's filled 4f level too high, so it may form the valence top here or mix into it, where a real crystal's doesn't.", "The onsets share the error of HSE06's gap. We have no test on such crystals, and in our tests on nine compounds of Pd, Pt or Ir without moments, none an oxide, fluoride or chloride, HSE06 missed the measured gap by 0.3 eV on average, either way.", "Coordinates of k are in the reciprocal axes of the conventional cell."], "caution": "Some of these results are doubtful; see the notes after them.", "values": {"refractive_index_at_long_wavelengths": 2.32, "electronic_permittivity": 5.38, "refractive_index_at_589_nm": 2.48, "refractive_index_at_589_nm_by_polarisation": {"along a": 2.08, "along b": 2.66, "along c": 2.66}, "birefringence_at_long_wavelengths": 0.401, "birefringence_at_589_nm": 0.576, "abbe_number": null, "onset_of_direct_absorption_at_1_per_μm_eV": 2.83, "onset_above_band_gap_eV": 0.75, "onset_of_direct_absorption_at_10_per_μm_eV": 2.9, "direct_absorption_at_589_nm_per_μm": 0, "efficiency_of_an_ideal_solar_cell_0.5_μm_thick_by_direct_absorption_percent": 4.9}, "structure": {"cell": {"a": 11.615, "b": 5.503, "c": 5.499}, "sites": [["Lu", "8d", 0.3397, 0, 0], ["Pd", "4a", 0, 0, 0], ["O", "8e", 0.25, 0.2399, 0.25], ["O", "8f", 0, 0.1724, 0.6724]], "relaxed_in": "r²SCAN", "starting_structure": "a calculated one from the Materials Project"}, "ground_state": {"method": "r²SCAN", "program": "dft", "energy_above_hull_meV_per_atom": 35, "magnetic_order": "none"}, "notes_on_the_results": {"notes": ["Every transition is moved up by 1.35 eV, which makes the least direct gap 2.14 eV, as in HSE06. The band gap in HSE06 is 2.08 eV, and without phonons nothing is absorbed between the two.", "The transition across r²SCAN's least direct gap, at the zone-boundary point k = (1, 0, 0), is forbidden or nearly so: its Kane energy 2|p|²/m is under 0.01 eV. No transition at that point up to 3.0 eV higher has a mean Kane energy of 1 eV.", "Direct absorption that is under 1 per μm, but can still matter in a thick piece, begins at the least direct gap of 2.14 eV.", "Some polarisation reaches 1 per μm at 2.82 eV, and at 3.32 eV all of them do, a spread of 0.50 eV. By axis, it is first reached at 3.32 eV along a, 2.82 eV along b and 2.82 eV along c.", "Up to 9 eV, the mean ε₂, smoothed by 0.1 eV, has peaks of 4.5 at 3.1 eV and 5.5 at 6.7 eV.", "The mean index rises by 0.2108 from 656 to 486 nm, for an Abbe number of 7.0, which doesn't count, since the crystal absorbs at or near those wavelengths.", "Sunlight (AM1.5G) offers 12.9 mA/cm² above the band gap of 2.08 eV, of which a film 500 nm thick on a mirror, with no reflection at its front, absorbs 3.1 by direct transitions. With only the radiative loss of a perfect absorber with that gap, a film's efficiency would be 4.9%. That is as uncertain as the absorption near the edge.", "The shift exceeds the gap that it corrects, so the strength of the absorption near the edge is uncertain.", "The remaining notes are on the crystal's structure and ground state.", "In our tests on compounds of Rh, Ir, Pd, Pt or Au with oxygen or a halogen, so narrow a gap in r²SCAN was typically 45 to 65% narrower than HSE06's, which may itself be too wide."]}, "run_times": {"this_property": ["HSE06 single point with band energies (14 atoms, 90 k-points, bands at 2 k-points): 18 s on 16 vCPUs (AMD EPYC).", "r²SCAN single point with independent-particle optics (14 atoms, 200 k-points, 100-point k-mesh for the optics, 162 bands, k·p interpolation between the k-points): 3.2 min on 4 vCPUs (Intel Xeon).", "r²SCAN single point with independent-particle optics (14 atoms, 200 k-points, 1 k-point for the optics, 49 empty bands): 60 s on 4 vCPUs (Intel Xeon).", "Together these used 22 vCPU-minutes."]}}